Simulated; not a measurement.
{"formula": "TaSe2", "space_group": "P-3m1", "property": "relaxed structure and formation energy", "method": {"name": "r²SCAN+rVV10", "program": "dft", "known_error": "On layered crystals in our tests, it missed measured formation enthalpies by 0.08 eV per atom and volumes by 1.9% on average. Its competing phases and elements may have used any of our builds. Put on one zero, their energies agreed within 0.13 meV per atom in nine of ten, but about one magnetic run in fifty ended in another state."}, "notes": ["A learned potential took the relaxation's first steps, and DFT finished it. No distortion of lower symmetry was looked for, except any that an order of spins or orbitals brings, so the crystal may be unstable against one.", "The values with spin–orbit coupling rest on a further run, with no atom moved. All the others leave it out.", "The hull is built from a list of measured and predicted phases of these elements, in the same method. Most of those were relaxed by a learned potential and then loosely by DFT, which in a few left the potential's cell as it was.", "In our tests the cohesive energies of 22 transition metals missed by 0.4 eV per atom on average, and a compound carries its elements' errors in proportion.", "The states at the Fermi level are averaged over about 0.1 eV.", "The formation energy is relative to bcc Ta and trigonal Se."], "structure": {"cell": {"a": 3.485, "c": 6.306}, "sites": [["Ta", "1a", 0, 0, 0], ["Se", "2d", "1/3", "2/3", 0.2592]], "relaxed_in": "r²SCAN+rVV10", "before_relaxation": {"source": "a calculated one from the Materials Project", "space_group": "P-3m1", "cell": {"a": 3.51, "c": 6.6}, "sites": [["Ta", "1a", 0, 0, 0], ["Se", "2d", "1/3", "2/3", 0.2466]]}}, "values": {"formation_energy_eV_per_atom": -0.91, "energy_above_hull_meV_per_atom": 28, "cohesive_energy_eV_per_atom": 5.49, "band_gap_eV": 0.0, "states_at_fermi_level_per_eV_per_atom": 0.53, "unenhanced_sommerfeld_coefficient_mJ_per_K2_per_mol_of_atoms": 1.24, "density_g_per_cm3": 8.49, "volume_Å3_per_atom": 22.11, "magnetic_order": "none", "formation_energy_with_spin_orbit_eV_per_atom": -0.906, "band_gap_with_spin_orbit_eV": 0.0, "states_at_fermi_level_with_spin_orbit_per_eV_per_atom": 0.54, "dimensions_of_bonding": 2, "is_polar": false, "nearest_neighbours_Å": {"Ta–Se": 2.59}, "neighbours": {"Ta": "6 Se at 2.59 Å and 6 Ta at 3.48 Å [TaSe₆ octahedron, angles 84 to 96°]", "Se": "3 Ta at 2.59 Å"}, "lowest_mixture_of_other_formulas": [{"formula": "Ta7Se12", "space_group": "C2/m", "share_of_atoms": 0.704, "formation_energy_eV_per_atom": -0.915, "structure_is_by_analogy": true}, {"formula": "TaSe3", "space_group": "P2_1/m", "share_of_atoms": 0.296, "formation_energy_eV_per_atom": -0.762, "structure_is_from": "the Materials Project"}], "energy_above_that_mixture_meV_per_atom": -40}, "measured": ["Measured on TaSe2 (P63/mmc): Sommerfeld coefficient 1.5 mJ/(K² mol of atoms) (with the Fermi surface partly gapped by charge-density waves, from the heat capacity).", "Measured on Se2Ta (phase not stated): band gap 0 eV (a metal, no gap).", "Measured on TaSe2 (2H, P63/mmc): band gap 0 eV (a metal, no gap).", "Measured on TaSe2 (P63/mmc): band gap 0 eV (a metal, no gap).", "Measured: density 8.569 g/cm³ (1T).", "Measured on TaSe2 (P63/mmc): volume 21.75 Å³/atom (diffraction).", "Measured on TaSe2 (P63/mmc): volume 21.58 Å³/atom (diffraction)."], "notes_on_the_results": {"notes": ["Through its 6 Se, Ta shares edges with 6 Ta.", "The strongest bonds, judged by their lengths, form layers, and the shortest contact between those is Se–Se at 3.64 Å.", "The crystal lies 28 meV per atom above another structure of this formula, a measured one (COD 2310532) in space group P6_3/mmc. That structure has a formation energy of −0.938 eV per atom and 22.2 Å³ per atom, and is listed with 6 atoms in its primitive cell. On its own mesh of k-points, that structure's gap is zero in r²SCAN+rVV10 (a full calculation may find another magnetic order, and a gap that differs by about 1 eV).", "No lower state came from starting with parallel or opposed spins. The first, coarse run had moments, which died in the relaxation."]}, "run_times": {"relaxation_and_ground_state": ["r²SCAN+rVV10 single point, 6 runs: from 4 s (3 atoms, 576 k-points, light settings) to 8 s (6 atoms, 288 k-points, spin-polarised, light settings) on 4 vCPUs (AMD EPYC), summing to 40 s.", "r²SCAN+rVV10 single point, 2 runs (6 atoms, 288 k-points, spin-polarised, light settings): 5 to 7 s each on 16 vCPUs (AMD EPYC).", "r²SCAN+rVV10 relaxation, 3 runs (3 atoms): from 9 s (648 k-points, spin-polarised, 7 steps) to 12 s (3,600 k-points, 6 steps) on 16 vCPUs (AMD EPYC), summing to 32 s.", "r²SCAN+rVV10 single point with band energies (3 atoms, 847 k-points, bands at 348 k-points): 6 s on 4 vCPUs (AMD EPYC).", "r²SCAN+rVV10 single point with density of states (3 atoms, 2,601 k-points): 13 s on 4 vCPUs (AMD EPYC).", "r²SCAN+rVV10+SOC single point with density of states (3 atoms, 2,601 k-points): 11 s on 16 vCPUs (AMD EPYC).", "Together these used 19 vCPU-minutes."]}}